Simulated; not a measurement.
{"formula": "K3In2As3", "space_group": "Cmce", "property": "orbital make-up of the electronic states", "method": {"name": "r²SCAN+rVV10, with Löwdin's projections of the states", "program": "our DFT code", "known_error": "In our tests on 61 crystals, our DFT code and VASP agreed within 0.05 eV on a centre and 1 point on a share nine times in ten, but another choice of orbitals often changes a share by 10 to 60% of itself, and typically moves a centre by 0.1 eV, or by 0.3 for an early metal's d and 0.7 for a metal's p."}, "notes": ["Our DFT code projects the states on free atoms' orbitals, made orthogonal by Löwdin's method, and our own script averages over energy, so counts and shares are approximate.", "A shell's centre is the mean energy of the middle 80% of its filled states, over all its element's atoms, and its marks are the means around their 10% and 90% points. Its count includes its share of the bonds, so a formally empty shell has one too.", "Energies are from the valence-band top, and states are counted down to −17 eV. A shell may have gaps between its marks, so its centre is a mean and needn't be a level. Weight in a distant band can pull a mark far out, and the centre too.", "The shares of the highest filled and the lowest empty state are means over any states that are degenerate with them. Those within 0.3 eV can differ, since a flatter band nearby can outweigh that state.", "These states are calculated without spin–orbit coupling, which would split In 5p.", "The remaining notes are on the crystal's structure and ground state.", "The gap in r²SCAN+rVV10 is typically 20 to 30% too narrow, by our tests."], "caution": "Some of these results are doubtful; see the notes after them.", "values": {"filled_shells": {"K 3p": {"electrons_per_atom": 6.0, "centre_eV": -14.45, "lower_mark_eV": -14.7, "upper_mark_eV": -14.1}, "In 5s": {"electrons_per_atom": 1.1, "centre_eV": -5.53, "lower_mark_eV": -10.7, "upper_mark_eV": -3.5}, "In 5p": {"electrons_per_atom": 1.8, "centre_eV": null, "lower_mark_eV": null, "upper_mark_eV": -1.1}, "As 4s": {"electrons_per_atom": 1.6, "centre_eV": -9.69, "lower_mark_eV": -11.1, "upper_mark_eV": -5.6}, "As 4p": {"electrons_per_atom": 4.1, "centre_eV": -1.58, "lower_mark_eV": -4.5, "upper_mark_eV": -0.3}}, "shares_within_0.3_eV_of_the_valence_band_top_percent": {"As 4p": 91, "In 5p": 2, "As 4s": 1, "the rest": 5}, "shares_within_0.3_eV_of_the_conduction_band_bottom_percent": {"As 4s": 23, "As 4p": 20, "In 5s": 10, "In 5p": 3, "the rest": 43}, "shares_of_the_highest_filled_state_percent": {"As 4p": 93, "In 5p": 3, "As 4s": 1, "the rest": 4}, "shares_of_the_lowest_empty_state_percent": {"As 4s": 27, "As 4p": 12, "In 5s": 9, "In 5p": 3, "the rest": 49}}, "structure": {"cell": {"a": 19.758, "b": 6.766, "c": 14.759}, "sites": [["K", "8f", 0, 0.1541, 0.1393], ["K", "16g", 0.1573, 0.2278, 0.8246], ["In", "8d", 0.239, 0, 0], ["In", "8d", 0.4166, 0, 0], ["As", "8f", 0, 0.1655, 0.3814], ["As", "16g", 0.1741, 0.2259, 0.5988]], "relaxed_in": "r²SCAN+rVV10", "starting_structure": "a measured one from the Crystallography Open Database"}, "ground_state": {"method": "r²SCAN+rVV10", "program": "our DFT code", "energy_above_hull_meV_per_atom": 0, "magnetic_order": "none"}, "notes_on_the_results": {"notes": ["Part of In 5p lies far down, among the s bands, which pull its lower mark down to −10.4 eV, and can pull its centre too, which comes out at −4.15 eV, so neither is given as a value.", "The highest energy at which K 3p holds most of the states is −14.01 eV, and the next band begins 2.70 eV above that.", "The rest of the states lies in shells that aren't named, such as most elements' outer s, or in no orbital, as between the atoms. At the conduction-band bottom it is so large that the named shells are a poor description. Most metals' empty p shells aren't projected on, so their neighbours' counts and shares take in part of that weight.", "The remaining notes are on the crystal's structure and ground state.", "Learned potentials relaxed some other structures of this formula and put them higher, and DFT didn't calculate them, so one may still be lower."]}, "run_times": {"this_property": ["Our DFT code, r²SCAN+rVV10 single point with density of states (32 atoms, 48 k-points, 324-point k-mesh for the density of states): 3.2 min on 16 vCPUs (AMD EPYC)."]}}